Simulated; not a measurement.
{"formula": "RbGe3TaO9", "space_group": "P-6c2", "property": "lattice thermal conductivity", "of": {"temperature_K": 600}, "method": {"name": "the phonons' Boltzmann equation by relaxation times, with three-phonon and isotope scattering, and wave-like tunnelling between branches, on forces from r²SCAN", "program": "The DFT code and phono3py 4.13, with our own scripts for the force constants", "known_error": "In our tests near 300 K, some in PBEsol, crystals that were too anharmonic for this method or had imaginary modes came out at 0.3 to 4 times the measured value."}, "notes": ["An element's sites are numbered in the order in which the structure lists them.", "The values leave out spin–orbit coupling.", "The remaining notes are on the crystal's structure and ground state.", "In a wide-gap oxide of Ti, V, Nb, Ta, Mo or W, the gap in r²SCAN is typically 0 to 15% below the measured edge of absorption, by our tests."], "caution": "Some of these results are doubtful; see the notes after them.", "structure": {"cell": {"a": 7.071, "c": 10.194}, "sites": [["Rb", "2a", 0, 0, 0], ["Ge", "6k", 0.4539, 0.0441, 0.25], ["Ta", "2c", "1/3", "2/3", 0], ["O", "6k", 0.4031, 0.2641, 0.25], ["O", "12l", 0.1059, 0.4355, 0.1104]], "relaxed_in": "r²SCAN", "starting_structure": "a measured one from the Crystallography Open Database"}, "values": {"conductivity_W_per_m_K": null}, "ground_state": {"method": "r²SCAN", "program": "dft", "energy_above_hull_meV_per_atom": 7, "magnetic_order": "none"}, "notes_on_the_results": {"notes": ["The conductivity isn't settled, since the fitted force constants give imaginary phonons, among them one of 15i cm⁻¹ at K (in the Brillouin zone of P-6c2), with 48% of its kinetic energy on Rb and 42% on O (34% on O2), so the crystal may be unstable at 0 K in this method, though the error from the fit or the k-points can be as large in a soft mode.", "With the imaginary modes simply left out, phono3py gives 0.90 W/(m K) at 600 K, as a mean over directions, with principal values from 0.76 to 1.2. That is by relaxation times and tunnelling, and without four-phonon scattering. It may be far off, and counts as no value. In our test in DFT, five real crystals with modes of up to 110i cm⁻¹ came out at 0.3 to 1.9 times their measured conductivities.", "In its harmonic spectrum, by frozen waves, a mode at Γ or on the zone's boundary is too soft, beside the calculation's noise, to be sure of its frequency or that it's real."]}, "run_times": {"this_property": ["Drawing of randomly displaced supercells: 2 s on 4 vCPUs (AMD EPYC).", "r²SCAN single point, 44 runs: from 7 s (140 atoms, 1 k-point) to 43 s (140 atoms, 4 k-points) on 16 vCPUs, summing to 13 min.", "r²SCAN single point, 10 runs: from 14 s (84 atoms, 1 k-point) to 27 s (84 atoms, 2 k-points) on 4 vCPUs (AMD EPYC), summing to 3.5 min.", "r²SCAN DFPT permittivity and Born charges with their ground state (28 atoms, 48 k-points, further k-points of its own for the field's response): 23 s on 16 vCPUs (AMD EPYC).", "phono3py, harmonic phonons, after a fit of force constants to given forces (28 atoms, 245 q-points): 77 s on 16 vCPUs (Intel Xeon).", "phono3py, phonon Boltzmann transport by relaxation times with three-phonon scattering, after a fit of force constants to given forces (28 atoms, 245 q-points): 2.1 min on 16 vCPUs (Intel Xeon).", "Together these used 4.7 vCPU-hours."]}}